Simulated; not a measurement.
{"formula": "Li2CeMgSe4", "space_group": "P2/m", "property": "refractive index and optical absorption", "method": {"name": "r²SCAN by independent particles, moved to HSE06's gap, without excitons, local fields, phonons or spin–orbit coupling", "program": "dft", "known_error": "In our tests on 54 crystals with direct gaps over 1.2 eV, it missed the refractive index measured below the gap by 3% on average, while Abbe numbers were about a quarter too high, and absorption near the edge was often only half the measured."}, "notes": ["r²SCAN misplaces the f levels of Ce, so the transitions from or to them are unreliable.", "The onsets share the error of HSE06's gap. In our three tests on gaps that end in an empty f level, HSE06 without spin–orbit coupling lay 0 to 1.1 eV above the measured optical gap.", "Coordinates of k are in the reciprocal axes of the conventional cell.", "The remaining notes are on the crystal's structure and ground state.", "r²SCAN leaves the 4f electron of trivalent Ce at the Fermi level, which can make an insulator a metal. A partly filled 4f shell has several states in r²SCAN, and a calculation can end in one that is up to 0.1 eV per atom above the lowest."], "caution": "Some of these results are doubtful; see the notes after them.", "values": {"refractive_index_at_long_wavelengths": 2.66, "electronic_permittivity": 7.07, "refractive_index_at_589_nm": 3.23, "refractive_index_at_589_nm_by_polarisation": {"at 34° from a": 3.05, "along b": 3.11, "at 15° from c": 3.51}, "birefringence_at_long_wavelengths": 0.206, "birefringence_at_589_nm": 0.465, "abbe_number": null, "onset_of_direct_absorption_at_1_per_μm_eV": 1.84, "onset_above_band_gap_eV": 0.17, "onset_of_direct_absorption_at_10_per_μm_eV": 2.21, "direct_absorption_at_589_nm_per_μm": 8.6, "efficiency_of_an_ideal_solar_cell_0.5_μm_thick_by_direct_absorption_percent": 24.3}, "structure": {"cell": {"a": 6.824, "b": 4.065, "c": 6.819, "beta": 109.16}, "sites": [["Li", "1a", 0, 0, 0], ["Li", "1f", 0, 0.5, 0.5], ["Ce", "1e", 0.5, 0.5, 0], ["Mg", "1g", 0.5, 0, 0.5], ["Se", "2m", 0.2457, 0, 0.7454], ["Se", "2n", 0.2578, 0.5, 0.2612]], "relaxed_in": "r²SCAN", "starting_structure": "a calculated one from the Alexandria database"}, "ground_state": {"method": "r²SCAN", "program": "dft", "energy_above_hull_meV_per_atom": 37, "magnetic_order": "none"}, "notes_on_the_results": {"notes": ["Every transition is moved up by 0.77 eV, which makes the least direct gap 1.69 eV, as in HSE06. That is also its band gap, to within 0.02 eV.", "The transition across r²SCAN's least direct gap, at the zone-boundary point k = (0, 0.5, 0), is forbidden or nearly so: its Kane energy 2|p|²/m is under 0.01 eV. No transition at that point up to 3.0 eV higher has a mean Kane energy of 1 eV.", "Some polarisation reaches 1 per μm at 1.79 eV, and at 1.88 eV all of them do, a spread of 0.09 eV. The first polarisation lies at 40° from a and the last at 28° from c, 83° apart.", "Up to 9 eV, the mean ε₂, smoothed by 0.1 eV, has peaks of 7.0 at 2.6 eV, 5.1 at 4.9 eV and 11 at 7.3 eV.", "Light of 589 nm lies above the direct gap, so the index there is the real part of a complex one, which we haven't tested and which can change fast with the wavelength. The mean index doesn't rise from 656 nm to 486, where it is 3.26 and 3.19, so it has no Abbe number.", "Sunlight (AM1.5G) offers 23.3 mA/cm² above the band gap of 1.67 eV, of which a film 500 nm thick on a mirror, with no reflection at its front, absorbs 19.3. With only the radiative loss of a perfect absorber with that gap, a film's efficiency would be 24.3%.", "Spin–orbit coupling, which is left out, narrows the least direct gap by 0.13 eV, and may move the onsets by as much.", "The remaining notes are on the crystal's structure and ground state.", "At its size, the gap in r²SCAN is typically 20 to 40% too narrow, by our tests, and can be under half the real one.", "Its Ce comes out tetravalent, with no moment, which is doubtful in a compound without N, O, F or Cl: in our tests Ce was trivalent in all 30 such compounds that had a gap and a measured structure, though most of their formulas ask for that. So the real crystal, if it exists, may have moments on Ce, and then a narrower gap or none, whatever the method's usual error."]}, "run_times": {"this_property": ["HSE06 single point with band energies (8 atoms, 96 k-points, bands at 9 k-points): 2.2 min on 16 vCPUs (AMD EPYC).", "r²SCAN single point with independent-particle optics (8 atoms, 180 k-points, 92 bands, k·p interpolation between the k-points): 94 s on 4 vCPUs (Intel Xeon).", "r²SCAN single point with independent-particle optics (8 atoms, 180 k-points, 1 k-point for the optics, 25 empty bands): 54 s on 4 vCPUs (Intel Xeon).", "Together these used 45 vCPU-minutes."]}}